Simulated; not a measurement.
{"formula": "Li2B2Se5", "space_group": "C2/c", "property": "Bader charges", "method": {"name": "r²SCAN, with Bader's analysis of the density", "program": "our DFT code", "known_error": "In our tests on over 100 crystals, our DFT code's and VASP's mean charges of an element differed by 0.01 e in the median, and by about 0.3 e at most, in perchlorates, where our DFT code's match a calculation with all the electrons."}, "notes": ["Sites are numbered by element in the order of the structure's list, and are given only where an element's atoms differ by 0.05 e or more.", "A Bader charge is not an oxidation state: in a salt it's usually smaller, and in an alloy it also counts how the atoms share the space.", "Our own script averages the atoms' charges, and gives any maximum of the density on a bond between two like atoms of a non-metal or metalloid to those atoms.", "The remaining notes are on the crystal's structure and ground state.", "The gap in r²SCAN is typically 20 to 30% too narrow, by our tests."], "structure": {"cell": {"a": 10.71, "b": 5.333, "c": 12.472, "beta": 109.99}, "sites": [["Li", "8f", 0.1237, 0.0207, 0.4323], ["B", "8f", 0.141, 0.4475, 0.7077], ["Se", "4e", 0, 0.7543, 0.25], ["Se", "8f", 0.0655, 0.3384, 0.061], ["Se", "8f", 0.245, 0.3195, 0.3391]], "relaxed_in": "r²SCAN", "starting_structure": "a measured one from the Crystallography Open Database"}, "values": {"mean_charges_e": {"Li": 0.89, "B": 0.85, "Se": -0.7}, "charges_of_unlike_sites_e": {"Se1": -0.79, "Se2": -0.55, "Se3": -0.8}, "mean_basin_volumes_Å3": {"Li": 3.9, "B": 6.7, "Se": 29.2}}, "ground_state": {"method": "r²SCAN", "program": "our DFT code", "energy_above_hull_meV_per_atom": 0, "magnetic_order": "none"}, "run_times": {"this_property": ["Our DFT code, r²SCAN single point with Bader charges (18 atoms, 128 k-points): 11 s on 16 vCPUs (AMD EPYC)."]}}